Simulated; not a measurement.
{"formula": "PdAg3Au2", "space_group": "P6/mmm", "property": "Mössbauer parameters", "of": {"nucleus": "197Au"}, "method": {"name": "r²SCAN", "program": "dft", "known_error": "Those of linear gold(I) were 11 to 38% too small, and those of square-planar gold(III) up to 1.9 mm/s off, most of all where the measured one is near zero."}, "notes": ["Spin–orbit coupling is left out, which can move the gradients at and beside Au. In our tests it moved some heavy elements' by next to nothing, and Bi's in Bi₂Se₃ by over half.", "Where the asymmetry is near 1, the signs and Vzz's axis say little."], "caution": "Some of these results are doubtful; see the notes after them.", "values": {"sites": {"Au1": {"isomer_shift_mm_per_s": null, "quadrupole_splitting_mm_per_s": -1.28, "Vzz_1e21_V_per_m2": -12.1, "asymmetry": 0, "Vzz_axis": "along c (towards a neighbouring Au)"}, "Au2": {"isomer_shift_mm_per_s": null, "quadrupole_splitting_mm_per_s": 1.25, "Vzz_1e21_V_per_m2": 10.6, "asymmetry": 0.84, "Vzz_axis": "at right angles to c"}}}, "structure": {"cell": {"a": 9.273, "c": 2.765}, "sites": [["Pd", "2c", "1/3", "2/3", 0], ["Ag", "6l", 0.1678, 0.3356, 0], ["Au", "1b", 0, 0, 0.5], ["Au", "3g", 0.5, 0, 0.5]], "relaxed_in": "r²SCAN", "starting_structure": "a calculated one from the Alexandria database"}, "ground_state": {"method": "r²SCAN", "program": "dft", "energy_above_hull_meV_per_atom": 93, "magnetic_order": "none"}, "notes_on_the_results": {"notes": ["The parameters are for atoms at rest. Velocities are for the γ ray of 77.3 keV. The splitting has the sign of eQVzz, for the ground level's tabulated quadrupole moment Q of +547 mb (Stone, IAEA, INDC(NDS)-0833, 2021). A site's number counts its element's sites in the structure's order.", "At Au1 the isomer shift comes out as +0.70 mm/s.", "At Au1, a coarser mesh of k-points changes the quadrupole splitting by 0.29 mm/s.", "At Au2 the isomer shift comes out as +0.51 mm/s.", "By Löwdin's projections in the DFT code, Au1's d orbitals hold 9.79 electrons, and dxy + dx²−y² − (dxz + dyz)/2 − dz² is +0.04, with z along the axis of Vzz; Au2's d orbitals hold 9.78 electrons, and dxy + dx²−y² − (dxz + dyz)/2 − dz² is −0.03, with z along the axis of Vzz. These counts move charge from anions to cations, so they compare only between sites with like neighbours, and to about 0.03 electron. A positive imbalance makes Vzz more positive, but uneven p orbitals, which aren't counted, often outweigh it.", "The isomer shift is against a source in Pt, from the density at the nucleus by a straight line that is fitted to the measured shifts of 12 sites. It misses those by nearly a fifth of their range, so the shift isn't given as a value."]}, "run_times": {"this_property": ["r²SCAN single point with electric field gradients (12 atoms, 1,127 k-points): 1.8 min on 4 vCPUs (Intel Xeon).", "r²SCAN single point with electric field gradients on a coarser k-mesh as a check (12 atoms, 486 k-points): 34 s on 4 vCPUs (Intel Xeon).", "r²SCAN single point (12 atoms, 486 k-points): 75 s on 4 vCPUs (Intel Xeon).", "Together these used 14 vCPU-minutes."]}}